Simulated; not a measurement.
{"formula": "Y8AuGe5", "space_group": "I-4", "property": "plasma frequency and Fermi velocity", "method": {"name": "r²SCAN", "program": "The DFT code and BoltzTraP2 26.3.1", "known_error": "In our tests on 28 metals, its plasma frequencies missed the measured ones by 13% in the median and were mostly too high, most of all in the magnets Fe and FeSn, at 1.7 and 2.6 times the measured."}, "notes": ["BoltzTraP2 interpolated the bands from 105 irreducible k-points. The sums over the Fermi surface are at 300 K, without spin–orbit coupling. The plasma frequency is Drude's, unscreened. All electrons are taken to have one mean free path λ, which isn't calculated. Correlations that make electrons heavier are left out."], "values": {"plasma_frequency_eV": 1.36, "rms_fermi_velocity_1e5_m_per_s": 1.8, "resistivity_times_mean_free_path_1e-16_ohm_m2": 53.5, "lowest_plasma_frequency_eV": 1.19, "highest_plasma_frequency_eV": 1.43, "resistivity_times_mean_free_path_along_best_axis_1e-16_ohm_m2": 45.5, "resistivity_times_mean_free_path_along_worst_axis_1e-16_ohm_m2": 82.7}, "structure": {"cell": {"a": 8.825, "c": 8.911}, "sites": [["Y", "8g", 0.0657, 0.3175, 0.9415], ["Y", "8g", 0.0676, 0.1868, 0.3139], ["Au", "2a", 0, 0, 0], ["Ge", "2c", 0, 0.5, 0.25], ["Ge", "8g", 0.1273, 0.251, 0.6262]], "relaxed_in": "r²SCAN", "starting_structure": "a calculated one from the Alexandria database"}, "ground_state": {"method": "r²SCAN", "program": "dft", "energy_above_hull_meV_per_atom": 45, "magnetic_order": "none"}, "notes_on_the_results": {"notes": ["The plasma frequency is 1.43 eV in the ab plane and 1.19 along c, with a root mean square of 1.36. On their own k-mesh, these sums have 0.54 states per eV and atom at the Fermi level.", "The resistivity times λ is 45.5 × 10⁻¹⁶ Ω m² in the ab plane and 82.7 along c, with a harmonic mean of 53.5."]}, "run_times": {"this_property": ["r²SCAN single point with band energies, 3 runs (14 atoms, 5×5×5 k-mesh): from 11 s (bands at 36 k-points) to 41 s (bands at 320 k-points) on 16 vCPUs (AMD EPYC), summing to 76 s.", "BoltzTraP2, band interpolation and Boltzmann transport, 2 runs (14 atoms, 4 bands): 2 s (36 irreducible k-points) and 2 s (105 irreducible k-points) on 4 vCPUs (Intel Xeon).", "Together these used 21 vCPU-minutes."]}}